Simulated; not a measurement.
{"formula": "RbBeScTe3", "space_group": "Cmcm", "property": "electric field gradients and quadrupole couplings", "method": {"name": "r²SCAN+rVV10", "program": "dft", "known_error": "In our tests on 74 crystals, 83 quadrupole couplings of various elements lay typically 10% from the measured ones, and within 25% four times in five, though small ones can be far off."}, "notes": ["The gradients are for atoms at rest. Vzz is the tensor's principal value of largest size. A coupling is the size of eQVzz/h, for the isotope's tabulated quadrupole moment Q (Stone, IAEA, INDC(NDS)-0833, 2021). A site's number counts its element's sites in the structure's order.", "Spin–orbit coupling is left out, which can move the gradients at and beside Te. In our tests it moved some heavy elements' by next to nothing, and Bi's in Bi₂Se₃ by over half.", "The remaining notes are on the crystal's structure and ground state.", "Without spin–orbit coupling, a narrow gap in r²SCAN+rVV10 of a compound of Sb, Te, Hg or Tl can be too wide as well as too narrow.", "With spin–orbit coupling a gap in r²SCAN+rVV10 is usually too narrow, so it needn't be nearer the real one than the gap without."], "caution": "Some of these results are doubtful; see the notes after them.", "values": {"sites": {"Rb": {"Vzz_1e21_V_per_m2": 1.52, "asymmetry": 0.96, "isotope": "87Rb", "quadrupole_coupling_size_MHz": 4.92, "highest_NQR_line_MHz": 2.81}, "Be": {"Vzz_1e21_V_per_m2": -0.183, "asymmetry": 0.98, "isotope": "9Be", "quadrupole_coupling_size_MHz": 0.234, "highest_NQR_line_MHz": 0.134}, "Sc": {"Vzz_1e21_V_per_m2": 1.74, "asymmetry": 0.44, "Vzz_axis": "towards a neighbouring Te", "isotope": "45Sc", "quadrupole_coupling_size_MHz": 9.28, "highest_NQR_line_MHz": 1.95}, "Te1": {"Vzz_1e21_V_per_m2": 13.1, "asymmetry": 0.03}, "Te2": {"Vzz_1e21_V_per_m2": 13.8, "asymmetry": 0.08}}}, "structure": {"cell": {"a": 4.143, "b": 16.012, "c": 11.071}, "sites": [["Rb", "4c", 0, 0.2566, 0.25], ["Be", "4c", 0, 0.5376, 0.25], ["Sc", "4a", 0, 0, 0], ["Te", "4c", 0, 0.943, 0.25], ["Te", "8f", 0, 0.3794, 0.5634]], "relaxed_in": "r²SCAN+rVV10", "starting_structure": "a calculated one from the Open Quantum Materials Database"}, "ground_state": {"method": "r²SCAN+rVV10", "program": "dft", "energy_above_hull_meV_per_atom": 6, "magnetic_order": "none"}, "notes_on_the_results": {"notes": ["Where the asymmetry is near 1, Vzz's sign and axis say little."]}, "run_times": {"this_property": ["r²SCAN+rVV10 single point with electric field gradients (12 atoms, 120 k-points): 21 s on 4 vCPUs (AMD EPYC)."]}}